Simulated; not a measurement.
{"formula": "K2BaI4", "space_group": "C2/m", "property": "electric field gradients and quadrupole couplings", "method": {"name": "r²SCAN+rVV10", "program": "dft", "known_error": "In our tests on 74 crystals, 83 quadrupole couplings of various elements lay typically 10% from the measured ones, and within 25% four times in five, though small ones can be far off."}, "notes": ["The gradients are for atoms at rest. Vzz is the tensor's principal value of largest size. A coupling is the size of eQVzz/h, for the isotope's tabulated quadrupole moment Q (Stone, IAEA, INDC(NDS)-0833, 2021). A site's number counts its element's sites in the structure's order.", "Spin–orbit coupling is left out, which can move the gradients at and beside I. In our tests it moved some heavy elements' by next to nothing, and Bi's in Bi₂Se₃ by over half.", "The remaining notes are on the crystal's structure and ground state.", "The gap of a halide in r²SCAN+rVV10 is typically 25 to 35% too narrow, by our tests.", "With spin–orbit coupling a gap in r²SCAN+rVV10 is usually too narrow, so it needn't be nearer the real one than the gap without."], "structure": {"cell": {"a": 16.835, "b": 5.012, "c": 8.989, "beta": 115.5}, "sites": [["K", "4i", 0.2929, 0, 0.3101], ["Ba", "2a", 0, 0, 0], ["I", "4i", 0.1108, 0, 0.4139], ["I", "4i", 0.3533, 0, 0.9804]], "relaxed_in": "r²SCAN+rVV10", "starting_structure": "a calculated one from the Alexandria database"}, "values": {"sites": {"K": {"Vzz_1e21_V_per_m2": 0.56, "asymmetry": 0.77, "isotope": "39K", "quadrupole_coupling_size_MHz": 0.811, "highest_NQR_line_MHz": 0.444}, "Ba": {"Vzz_1e21_V_per_m2": -5.58, "asymmetry": 0.58, "isotope": "137Ba", "quadrupole_coupling_size_MHz": 31.9, "highest_NQR_line_MHz": 16.8}, "I1": {"Vzz_1e21_V_per_m2": 6.32, "asymmetry": 0.25, "Vzz_axis": "towards a neighbouring Ba", "isotope": "127I", "quadrupole_coupling_size_MHz": 105, "highest_NQR_line_MHz": 31.2}, "I2": {"Vzz_1e21_V_per_m2": -6.15, "asymmetry": 0.65, "Vzz_axis": "at 82° to its shortest bond (to Ba)", "isotope": "127I", "quadrupole_coupling_size_MHz": 102, "highest_NQR_line_MHz": 28.7}}}, "ground_state": {"method": "r²SCAN+rVV10", "program": "dft", "energy_above_hull_meV_per_atom": 78, "magnetic_order": "none"}, "notes_on_the_results": {"notes": ["By Löwdin's projections, I1's p orbital along the axis of Vzz holds 1.83 electrons, and the two across it 1.90 each on average; I2's p orbital along the axis of Vzz holds 1.89 electrons, and the two across it 1.82 each on average. These counts move charge from anions to cations, so they compare only between sites with like neighbours, and to about 0.03 electron. In our tests an imbalance of under 0.2 electron followed the gradient poorly."]}, "run_times": {"this_property": ["r²SCAN+rVV10 single point with electric field gradients (7 atoms, 120 k-points): 36 s on 4 vCPUs (Intel Xeon).", "r²SCAN+rVV10 single point (7 atoms, 120 k-points): 36 s on 4 vCPUs (Intel Xeon).", "Together these used 4.8 vCPU-minutes."]}}